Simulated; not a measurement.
{"formula": "ZrNiPtZn", "space_group": "F-43m", "property": "magnetic ground state among collinear orders", "method": {"name": "r²SCAN", "program": "dft", "known_error": "On metals of V to Ni other than oxides and halides in our tests, it told rightly whether a magnet has a net moment or is an antiferromagnet in 82 of 96, made strong magnets' net moments 14% too large on average, and gave moments to 13 of 22 that have no magnetic order. Its competing phases and elements may have used any of our builds. Put on one zero, their energies agreed within 0.13 meV per atom in nine of ten, but about one magnetic run in fifty ended in another state."}, "notes": ["The moments are spins alone, and a site's is that within a sphere whose radius is about 0.4 of its atom's shortest bond.", "The values with spin–orbit coupling rest on a further run, with no atom moved and the spins started along c. All the others leave it out.", "Plain r²SCAN's moments in the antiferromagnetic metals that we tested were about right where the measured ones are large, but 1 to 2 μB too high where those are about 2 μB or less. Plain r²SCAN also gives moments, small or large, to many metals that have no magnetic order."], "caution": "Some of these results are doubtful; see the notes after them.", "values": {"magnetic_order": "antiferromagnetic", "kind_of_order_is_decided_in_this_method": true, "net_moment_μB_per_formula_unit": 0.0, "site_moments_μB": {"Ni": [0.47, -0.47]}, "with_spin_orbit": {"sizes_of_spin_moments_μB": {"Ni": 0.46}}, "without_it_on_the_same_k_points": {"sizes_of_spin_moments_μB": {"Ni": 0.4}}, "list_of_orders": [{"order": "the ground state's order (spins opposed in half of the Ni–Ni pairs at 4.43 Å)", "energy_meV_per_magnetic_atom": -7.2}, {"order": "no moments", "energy_meV_per_magnetic_atom": 0}]}, "structure": {"cell": {"a": 6.26}, "sites": [["Zr", "4a", 0, 0, 0], ["Ni", "4c", 0.25, 0.25, 0.25], ["Pt", "4d", 0.75, 0.75, 0.75], ["Zn", "4b", 0.5, 0.5, 0.5]], "relaxed_in": "r²SCAN", "starting_structure": "a calculated one from the Open Quantum Materials Database"}, "ground_state": {"method": "r²SCAN", "program": "dft", "energy_above_hull_meV_per_atom": 82}, "notes_on_the_results": {"notes": ["By their coarse meshes of k-points, the list's energies can be several meV off.", "Spins are opposed in half of the Ni–Ni pairs at 4.43 Å and in all at 6.26 Å. The spins form alternating (111) layers, 3.6 Å apart. Only some starts reach its moments, and DFT often gives such a metal moments that the real one lacks, so this one's may not be real.", "This is the lowest state found from six collinear starts. The list's distances and energies, per Ni, are from rougher runs with fewer k-points, on the structure relaxed from parallel spins. With the full k-points, and relaxed only where that promised a gain, this state lies 8.9 meV per Ni below the state without moments. Relaxing this order promised next to no gain, so its structure is the one to which the parallel start relaxed."]}}